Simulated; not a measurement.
{"formula": "Gd4O4(BO3)Cl", "space_group": "P2_1/c", "property": "Bader charges", "method": {"name": "r²SCAN, with Bader's analysis of the density", "program": "our DFT code", "known_error": "In our tests on over 100 crystals, our DFT code's and VASP's mean charges of an element differed by 0.01 e in the median, and by about 0.3 e at most, in perchlorates, where our DFT code's match a calculation with all the electrons."}, "notes": ["Sites are numbered by element in the order of the structure's list, and are given only where an element's atoms differ by 0.05 e or more.", "A Bader charge is not an oxidation state: in a salt it's usually smaller, and in an alloy it also counts how the atoms share the space.", "Our own script averages the atoms' charges, and gives any maximum of the density on a bond between two like atoms of a non-metal or metalloid to those atoms.", "The remaining notes are on the crystal's structure and ground state.", "The gap in r²SCAN is typically 20 to 30% too narrow, by our tests.", "r²SCAN can choose the wrong magnetic order, or give one to a crystal that really has none."], "structure": {"cell": {"a": 8.747, "b": 8.135, "c": 12.479, "beta": 121.14}, "sites": [["Gd", "4e", 0.0745, 0.1376, 0.4212], ["Gd", "4e", 0.0807, 0.6176, 0.4122], ["Gd", "4e", 0.3002, 0.1262, 0.7811], ["Gd", "4e", 0.3187, 0.6143, 0.7807], ["B", "4e", 0.3679, 0.1302, 0.0867], ["O", "4e", 0.0403, 0.1224, 0.5969], ["O", "4e", 0.0694, 0.6225, 0.5922], ["O", "4e", 0.1769, 0.1169, 0.2811], ["O", "4e", 0.1924, 0.6369, 0.2757], ["O", "4e", 0.2785, 0.1144, 0.9585], ["O", "4e", 0.3847, 0.2155, 0.6359], ["O", "4e", 0.4283, 0.5059, 0.6615], ["Cl", "4e", 0.3836, 0.6441, 0.0348]], "relaxed_in": "r²SCAN", "starting_structure": "a calculated one from the Materials Project"}, "values": {"mean_charges_e": {"Gd": 2.16, "B": 2.41, "O": -1.47, "Cl": -0.8}, "charges_of_unlike_sites_e": {"O1": -1.39, "O2": -1.37, "O3": -1.39, "O4": -1.39, "O5": -1.57, "O6": -1.57, "O7": -1.57}, "mean_basin_volumes_Å3": {"Gd": 14.9, "B": 1.6, "O": 14.4, "Cl": 27.8}}, "ground_state": {"method": "r²SCAN", "program": "our DFT code", "energy_above_hull_meV_per_atom": 0, "magnetic_order": "antiferromagnetic"}, "run_times": {"this_property": ["Our DFT code, r²SCAN single point with Bader charges (52 atoms, 60 k-points, spin-polarised): 7.3 min on 16 vCPUs (AMD EPYC)."]}}